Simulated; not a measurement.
{"formula": "TlInCl2", "space_group": "Amm2", "property": "orbital make-up of the electronic states", "method": {"name": "r²SCAN+rVV10, with Löwdin's projections of the states", "program": "our DFT code", "known_error": "In our tests on 61 crystals, our DFT code and VASP agreed within 0.05 eV on a centre and 1 point on a share nine times in ten, but another choice of orbitals often changes a share by 10 to 60% of itself, and typically moves a centre by 0.1 eV, or by 0.3 for an early metal's d and 0.7 for a metal's p."}, "notes": ["Our DFT code projects the states on free atoms' orbitals, made orthogonal by Löwdin's method, and our own script averages over energy, so counts and shares are approximate.", "A shell's centre is the mean energy of the middle 80% of its filled states, over all its element's atoms, and its marks are the means around their 10% and 90% points. Its count includes its share of the bonds, so a formally empty shell has one too.", "Energies are from the valence-band top, and states are counted down to −17 eV. A shell may have gaps between its marks, so its centre is a mean and needn't be a level. Weight in a distant band can pull a mark far out, and the centre too.", "The shares of the highest filled and the lowest empty state are means over any states that are degenerate with them. Those within 0.3 eV can differ, since a flatter band nearby can outweigh that state.", "The rest of the states lies in shells that aren't named, such as most elements' outer s, or in no orbital, as between the atoms.", "These states are calculated without spin–orbit coupling, which would split In 5p and Tl 6p.", "The remaining notes are on the crystal's structure and ground state.", "Without spin–orbit coupling, the gap in r²SCAN+rVV10 of a halide of Tl or Pb is typically about 10% too narrow.", "With spin–orbit coupling a gap in r²SCAN+rVV10 is usually too narrow, so it needn't be nearer the real one than the gap without."], "structure": {"cell": {"a": 4.532, "b": 4.193, "c": 12.15}, "sites": [["Tl", "2a", 0, 0, 0], ["In", "2b", 0.5, 0, 0.2162], ["Cl", "2a", 0, 0, 0.7468], ["Cl", "2b", 0.5, 0, 0.4385]], "relaxed_in": "r²SCAN+rVV10", "starting_structure": "a calculated one from the Alexandria database"}, "values": {"filled_shells": {"Tl 6s": {"electrons_per_atom": 1.9, "centre_eV": -4.5, "lower_mark_eV": -6.2, "upper_mark_eV": -1.6}, "Tl 6p": {"electrons_per_atom": 0.9, "centre_eV": null, "lower_mark_eV": null, "upper_mark_eV": -1.6}, "In 5s": {"electrons_per_atom": 1.7, "centre_eV": -2.84, "lower_mark_eV": -5.9, "upper_mark_eV": -0.6}, "In 5p": {"electrons_per_atom": 1.0, "centre_eV": null, "lower_mark_eV": null, "upper_mark_eV": -1.3}, "Cl 3p": {"electrons_per_atom": 5.4, "centre_eV": -3.31, "lower_mark_eV": -5.1, "upper_mark_eV": -1.8}}, "shares_within_0.3_eV_of_the_valence_band_top_percent": {"In 5s": 46, "Cl 3p": 31, "Tl 6s": 11, "In 5p": 6, "Tl 6p": 4, "the rest": 1}, "shares_within_0.3_eV_of_the_conduction_band_bottom_percent": {"Tl 6p": 40, "In 5p": 39, "Cl 3p": 5, "In 5s": 1, "Tl 6s": 1, "the rest": 15}, "shares_of_the_highest_filled_state_percent": {"In 5s": 46, "Cl 3p": 33, "Tl 6s": 13, "In 5p": 4, "Tl 6p": 3, "the rest": 1}, "shares_of_the_lowest_empty_state_percent": {"Tl 6p": 42, "In 5p": 40, "Cl 3p": 3, "the rest": 15}}, "ground_state": {"method": "r²SCAN+rVV10", "program": "our DFT code", "energy_above_hull_meV_per_atom": 27, "magnetic_order": "none"}, "notes_on_the_results": {"notes": ["Part of Tl 6p lies far down, among the s bands, which pull its lower mark down to −15.6 eV, and can pull its centre too, which comes out at −5.08 eV, so neither is given as a value.", "Part of In 5p lies far down, among the s bands, which pull its lower mark down to −15.6 eV, and can pull its centre too, which comes out at −5.44 eV, so neither is given as a value."]}, "run_times": {"this_property": ["Our DFT code, r²SCAN+rVV10 single point with density of states (4 atoms, 294 k-points, 2,352-point k-mesh for the density of states): 16 s on 16 vCPUs (Intel Xeon)."]}}